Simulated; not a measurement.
{"material": "amorphous SiO₂/largely crystalline HfO₂ with an oxide layer of 75% Sc and 25% La", "family": "dipole layers between amorphous silica and largely crystalline hafnia", "design": {"dopant": "La", "codopant": "Sc", "share": 75}, "added_cations_1e14_per_cm2": {"La": 1.81, "Sc": 5.44}, "method": "Learned potentials made this structure. NEP89 quenched the two films, and PET-MAD relaxed them, and then, with every mass set to 25 u, melted the middle of the stack at 5000 K, held it at 3200 K for 4.5 ps, cooled it to 1400 K in 9 ps and then to 100 K, and relaxed it. r²SCAN at 500 eV (PAW, Γ point, dipole correction) then relaxed it for up to 12 steps, towards 0.12 eV/Å. Atoms tagged 0 stayed where the potentials put them, and those tagged 2 moved as one body. The undoped stacks' and crystalline oxides' values were calculated beforehand in the DFT code, with the same PAW files. A threshold shift is the vacuum step of a blank, which is the same stack with a layer of HfO₂, less this stack's.", "check_against_measurements": "This method missed its check: for six elements, differences between mean shifts were 0.32 V off, where 0.25 was allowed and predicting no change gives 0.44. That supports a large change's direction, and not its size. The other quantities are unchecked. Measured with Sc alone, in other stacks: −0.05 V for a whole film of its oxide, with fixed charge taken out (Adachi et al., ECS Transactions 11(4), 157, 2007).", "limits": "There is no silicon channel, gate metal or fixed charge, and the layer was put at the interface by hand. The potentials have no explicit long-range electrostatics. PET-MAD's energies favour large dipoles more than r²SCAN's do, so it probably exaggerates differences between layers. The slab's free faces can set its gap. The melt's height is fixed by an assumed volume for each oxide, which the added thickness mostly repeats.", "note": "This is one small glass. Its step scatters from glass to glass by 0.6 to 1.2 V, depending on the layer, so only the mean of many is a prediction. A state's shares are as the DFT code divides it among the atoms, and another division would give other shares.", "zero_of_the_shifts": "The blank only adds HfO₂ to HfO₂, which should shift nothing, yet its vacuum step lies 0.26 ± 0.05 V from that of the stack with no layer, for an unknown cause. So the zero of these shifts is unsure by about that much, and those from the blank were mostly more negative than the measured ones.", "threshold_shift_of_all_cells_V": {"mean": -0.344, "standard_error": 0.061, "cells": 128, "mean_from_the_stack_with_no_layer": -0.079}, "r2SCAN": {"vacuum_step_hafnia_less_silica_eV": -0.857, "slab_gap_eV": 4.357, "highest_filled_state_shares": {"Si": 0.0, "O": 0.95, "Hf": 0.05, "Sc": 0.0, "La": 0.0}, "lowest_empty_state_shares": {"Si": 0.02, "O": 0.34, "Hf": 0.05, "Sc": 0.55, "La": 0.04}, "threshold_shift_V": -0.548, "largest_force_left_eV_per_angstrom": 0.109, "dopants": {"La": {"effective_coordination_number": 6.45, "oxygen_bond_angstrom": 2.451, "share_of_its_oxygens_on_Si": 0.29, "share_of_its_oxygens_on_Hf": 0.79}, "Sc": {"effective_coordination_number": 4.85, "oxygen_bond_angstrom": 2.062, "share_of_its_oxygens_on_Si": 0.5, "share_of_its_oxygens_on_Hf": 0.41}}, "Si_O_Si_bridges": 41, "oxygens_on_one_Si": 14, "O_O_bonds": 0}, "structure_from_the_learned_potentials": {"cell_angstrom": [10.5, 10.5, 29.0], "elements": "Si O Si O O Si Si O Si O O O O Si O Si O O O O Si O Si O O Si Si Si O O O O Si O O Si O O O Si O O O Si O Si O O O O O O O Si Si O O O O O O O Si Si Si O Si O O Si O O O Hf O O O Hf Hf O Hf O O O O O O O O O O Hf O O O Hf O O O Hf O O O O O Hf O O O Hf O Hf O Hf Hf O Hf O O O O O Hf Hf O Hf Hf O O O Hf O Hf Hf O O Hf O O O Hf O Hf Hf O O Sc O O O O O Sc O O La Sc O La Sc O Sc Sc O", "tags": "00001100011011111111101000011110101011010100110101001100111000000000110012211121221212212221111111212211222122122122121112221111221221122122211111111111111111111111", "positions_angstrom": [[4.75, 7.036, 8.793], [2.42, 5.132, 6.047], [0.911, 1.338, 6.312], [9.968, 1.146, 5.543], [7.133, 1.757, 15.09], [7.253, 5.613, 9.427], [4.015, 5.354, 6.425], [6.361, 6.863, 9.003], [9.177, 10.267, 5.976], [0.442, 7.088, 17.268], [6.01, 4.737, 10.061], [8.077, 5.046, 8.146], [5.483, 2.788, 11.31], [7.149, 2.438, 11.07], [5.155, 5.652, 14.916], [9.548, 7.954, 16.997], [3.215, 4.343, 10.33], [10.301, 5.053, 15.136], [4.667, 0.696, 9.684], [10.007, 8.134, 9.737], [1.761, 4.702, 9.571], [4.184, 5.686, 8.034], [4.39, 8.044, 11.808], [8.884, 2.545, 8.258], [4.571, 6.675, 5.637], [6.017, 2.934, 6.4], [1.333, 4.062, 6.641], [6.788, 0.975, 13.707], [10.492, 9.54, 11.961], [8.353, 3.683, 16.522], [7.553, 1.814, 12.522], [9.097, 10.41, 7.616], [9.41, 4.723, 11.101], [2.568, 8.235, 5.656], [3.507, 9.41, 12.021], [8.727, 3.839, 7.284], [8.006, 9.313, 11.067], [7.123, 1.384, 9.856], [7.56, 3.459, 6.195], [7.458, 8.789, 12.508], [10.188, 4.301, 6.647], [5.215, 0.828, 13.517], [1.618, 2.688, 5.806], [0.97, 7.788, 9.009], [1.566, 6.296, 9.261], [9.55, 9.414, 10.623], [4.386, 8.223, 7.733], [9.646, 4.962, 12.646], [6.209, 0.022, 7.652], [9.891, 0.418, 9.959], [0.701, 8.116, 7.474], [10.209, 9.089, 5.456], [0.351, 4.362, 10.364], [4.736, 4.268, 10.961], [6.171, 10.5, 6.022], [0.667, 1.459, 7.912], [8.519, 7.798, 13.19], [8.38, 3.444, 10.859], [1.944, 8.91, 9.628], [5.818, 1.536, 5.56], [7.659, 10.104, 5.446], [1.819, 3.884, 8.162], [4.148, 8.184, 6.11], [5.887, 1.155, 8.761], [1.2, 8.951, 6.17], [4.926, 4.071, 6.007], [9.696, 1.158, 8.502], [5.078, 9.391, 5.52], [8.446, 5.909, 10.487], [4.07, 5.672, 13.746], [1.77, 10.483, 6.182], [5.759, 2.565, 7.97], [1.293, 10.252, 14.448], [4.289, 2.341, 23.13], [0.288, 9.344, 21.542], [7.496, 4.641, 14.332], [5.193, 9.28, 18.014], [6.949, 9.351, 18.914], [6.955, 7.591, 22.027], [10.042, 0.531, 18.294], [4.291, 5.84, 23.129], [3.146, 0.592, 23.552], [6.65, 2.508, 17.763], [5.588, 7.589, 23.499], [3.846, 6.906, 18.744], [0.291, 5.843, 21.541], [5.539, 9.343, 21.543], [1.339, 7.642, 19.875], [0.336, 4.091, 23.496], [8.065, 2.341, 21.738], [8.067, 5.841, 21.736], [1.448, 6.03, 15.568], [6.695, 7.493, 19.803], [5.949, 8.306, 12.193], [6.408, 5.4, 17.599], [5.395, 5.925, 19.379], [2.652, 5.12, 14.243], [1.431, 0.552, 19.999], [8.395, 4.091, 23.549], [0.959, 5.867, 19.006], [5.536, 2.342, 21.543], [3.147, 7.592, 23.551], [1.5, 3.987, 19.752], [9.085, 8.542, 18.508], [0.286, 2.34, 21.539], [9.54, 2.34, 23.126], [3.144, 4.092, 23.554], [1.997, 5.052, 17.345], [5.586, 4.09, 23.499], [9.543, 9.34, 23.13], [7.402, 10.399, 17.237], [9.54, 5.84, 23.126], [0.339, 0.592, 23.498], [6.249, 4.279, 15.891], [1.704, 4.091, 22.026], [2.817, 9.342, 21.739], [3.159, 3.396, 17.702], [5.539, 5.84, 21.542], [1.571, 2.148, 17.556], [9.898, 1.487, 15.761], [9.144, 2.755, 18.872], [8.397, 0.593, 23.554], [4.291, 9.341, 23.128], [6.954, 0.591, 22.028], [9.567, 5.586, 18.949], [0.386, 9.404, 19.374], [8.143, 4.445, 18.368], [6.815, 4.165, 19.922], [2.814, 2.342, 21.741], [2.818, 5.84, 21.739], [5.606, 2.388, 19.457], [5.587, 0.593, 23.501], [1.703, 0.59, 22.024], [3.416, 8.461, 17.53], [9.979, 9.261, 16.103], [8.066, 9.342, 21.745], [1.705, 7.591, 22.025], [6.764, 0.61, 19.875], [8.396, 7.588, 23.553], [0.338, 7.592, 23.497], [6.953, 4.091, 22.025], [4.475, 3.234, 16.198], [8.518, 1.557, 17.21], [0.517, 2.2, 19.327], [3.014, 7.413, 15.901], [4.666, 4.952, 12.407], [1.741, 10.189, 11.08], [0.923, 7.609, 14.284], [4.352, 4.101, 19.187], [4.123, 1.63, 18.418], [3.492, 9.892, 15.92], [2.492, 1.388, 11.485], [2.712, 8.811, 14.41], [7.519, 10.008, 13.625], [1.74, 9.484, 17.903], [5.202, 0.784, 16.433], [4.298, 0.956, 11.619], [8.517, 7.084, 16.138], [9.331, 3.141, 14.266], [10.2, 9.112, 14.051], [4.244, 7.325, 10.346], [8.782, 6.143, 14.334], [0.918, 0.32, 16.436], [3.794, 7.221, 13.118]]}, "structure_after_r2SCAN": {"cell_angstrom": [10.5, 10.5, 29.0], "elements": "Si O Si O O Si Si O Si O O O O Si O Si O O O O Si O Si O O Si Si Si O O O O Si O O Si O O O Si O O O Si O Si O O O O O O O Si Si O O O O O O O Si Si Si O Si O O Si O O O Hf O O O Hf Hf O Hf O O O O O O O O O O Hf O O O Hf O O O Hf O O O O O Hf O O O Hf O Hf O Hf Hf O Hf O O O O O Hf Hf O Hf Hf O O O Hf O Hf Hf O O Hf O O O Hf O Hf Hf O O Sc O O O O O Sc O O La Sc O La Sc O Sc Sc O", "tags": "00001100011011111111101000011110101011010100110101001100111000000000110012211121221212212221111111212211222122122122121112221111221221122122211111111111111111111111", "positions_angstrom": [[4.75, 7.036, 8.793], [2.42, 5.132, 6.047], [0.911, 1.338, 6.312], [9.968, 1.146, 5.543], [7.191, 1.463, 14.962], [7.239, 5.594, 9.411], [4.015, 5.354, 6.425], [6.361, 6.863, 9.003], [9.177, 10.267, 5.976], [0.493, 6.698, 17.074], [6.01, 4.661, 9.97], [8.077, 5.046, 8.146], [5.517, 2.68, 11.255], [7.175, 2.333, 11.031], [5.227, 5.251, 14.858], [9.617, 7.587, 16.799], [3.218, 4.276, 10.31], [10.312, 4.722, 15.018], [4.655, 0.684, 9.655], [9.942, 8.074, 9.617], [1.771, 4.698, 9.556], [4.184, 5.686, 8.034], [4.429, 7.831, 11.825], [8.884, 2.545, 8.258], [4.571, 6.675, 5.637], [6.017, 2.934, 6.4], [1.333, 4.062, 6.641], [6.866, 0.717, 13.564], [10.281, 9.407, 11.902], [8.448, 3.267, 16.328], [7.616, 1.594, 12.41], [9.097, 10.41, 7.616], [9.408, 4.643, 11.044], [2.568, 8.235, 5.656], [3.574, 9.19, 12.119], [8.727, 3.839, 7.284], [7.916, 9.138, 10.919], [7.15, 1.312, 9.799], [7.56, 3.459, 6.195], [7.497, 8.541, 12.371], [10.188, 4.301, 6.647], [5.291, 0.586, 13.385], [1.618, 2.688, 5.806], [0.97, 7.788, 9.009], [1.585, 6.294, 9.247], [9.466, 9.354, 10.491], [4.386, 8.223, 7.733], [9.717, 4.811, 12.579], [6.209, 0.022, 7.652], [9.778, 0.402, 9.948], [0.701, 8.116, 7.474], [10.209, 9.089, 5.456], [0.337, 4.331, 10.283], [4.765, 4.158, 10.877], [6.171, 10.5, 6.022], [0.667, 1.459, 7.912], [8.528, 7.51, 13.038], [8.39, 3.355, 10.845], [1.832, 8.885, 9.818], [5.818, 1.536, 5.56], [7.659, 10.104, 5.446], [1.819, 3.884, 8.162], [4.148, 8.184, 6.11], [5.887, 1.155, 8.761], [1.2, 8.951, 6.17], [4.926, 4.071, 6.007], [9.696, 1.158, 8.502], [5.078, 9.391, 5.52], [8.411, 5.837, 10.508], [4.148, 5.388, 13.698], [1.77, 10.483, 6.182], [5.759, 2.565, 7.97], [1.325, 9.884, 14.012], [4.33, 1.882, 22.887], [0.329, 8.886, 21.299], [7.548, 4.234, 14.15], [5.225, 8.846, 17.727], [6.987, 8.906, 18.65], [6.996, 7.132, 21.784], [10.092, 0.114, 18.069], [4.332, 5.381, 22.886], [3.186, 0.133, 23.309], [6.688, 2.076, 17.512], [5.628, 7.131, 23.256], [3.88, 6.463, 18.542], [0.332, 5.384, 21.298], [5.58, 8.885, 21.3], [1.398, 7.212, 19.641], [0.377, 3.632, 23.253], [8.105, 1.882, 21.495], [8.108, 5.383, 21.493], [1.479, 5.673, 15.387], [6.728, 7.049, 19.546], [5.991, 8.019, 12.16], [6.485, 4.932, 17.392], [5.447, 5.473, 19.141], [2.717, 4.78, 14.078], [1.469, 0.113, 19.766], [8.436, 3.633, 23.306], [1.025, 5.43, 18.795], [5.577, 1.884, 21.3], [3.188, 7.133, 23.308], [1.561, 3.535, 19.515], [9.114, 8.142, 18.298], [0.326, 1.881, 21.296], [9.581, 1.881, 22.883], [3.185, 3.633, 23.311], [2.053, 4.636, 17.122], [5.627, 3.631, 23.256], [9.584, 8.882, 22.887], [7.445, 9.974, 16.988], [9.581, 5.381, 22.884], [0.38, 0.134, 23.256], [6.332, 3.77, 15.71], [1.744, 3.633, 21.783], [2.858, 8.883, 21.496], [3.207, 2.968, 17.475], [5.58, 5.382, 21.299], [1.622, 1.717, 17.323], [9.989, 1.067, 15.519], [9.186, 2.313, 18.654], [8.438, 0.134, 23.311], [4.332, 8.883, 22.885], [6.994, 0.133, 21.785], [9.635, 5.168, 18.714], [0.407, 8.976, 19.164], [8.221, 4.011, 18.17], [6.866, 3.705, 19.692], [2.855, 1.883, 21.498], [2.859, 5.382, 21.496], [5.66, 1.945, 19.218], [5.628, 0.134, 23.258], [1.744, 0.132, 21.781], [3.426, 8.045, 17.389], [10.106, 8.89, 15.926], [8.107, 8.883, 21.502], [1.746, 7.132, 21.782], [6.802, 0.152, 19.619], [8.437, 7.13, 23.31], [0.379, 7.134, 23.254], [6.994, 3.632, 21.782], [4.502, 2.778, 15.968], [8.589, 1.121, 16.966], [0.558, 1.758, 19.098], [3.074, 7.054, 15.741], [4.782, 4.814, 12.32], [1.696, 9.944, 11.501], [0.963, 7.255, 14.111], [4.406, 3.657, 18.95], [4.168, 1.191, 18.191], [3.293, 9.638, 15.79], [2.445, 1.188, 11.608], [2.713, 8.449, 14.258], [7.581, 9.751, 13.499], [1.756, 9.067, 17.723], [5.22, 0.36, 16.217], [4.276, 0.844, 11.574], [8.544, 6.781, 15.94], [9.472, 2.808, 14.099], [10.173, 8.746, 13.893], [4.207, 7.229, 10.332], [8.749, 5.803, 14.172], [1.092, -0.081, 16.215], [3.861, 6.956, 13.107]]}, "run_times": ["melt and quench of 2 cells with the learned potential PET-MAD, 64 runs (164 atoms): 1,986 to 5,424 s each on 4 vCPUs (AMD EPYC, Intel Xeon).", "r²SCAN relaxation, 128 runs (164 atoms): 110 to 802 s each on 16 vCPUs (AMD EPYC, Intel Xeon).", "HSE06 single point, 4 runs (164 atoms): 373 to 626 s each on 16 vCPUs (AMD EPYC, Intel Xeon)."]}